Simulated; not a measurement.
{"formula": "UTeS", "space_group": "Pnma", "property": "Bader charges", "method": {"name": "r²SCAN, with Bader's analysis of the density", "program": "our DFT code", "known_error": "In our tests on over 100 crystals, our DFT code's and VASP's mean charges of an element differed by 0.01 e in the median, and by about 0.3 e at most, in perchlorates, where our DFT code's match a calculation with all the electrons."}, "notes": ["A Bader charge is not an oxidation state: in a salt it's usually smaller, and in an alloy it also counts how the atoms share the space.", "Our own script averages the atoms' charges, and gives any maximum of the density on a bond between two like atoms of a non-metal or metalloid to those atoms.", "Electrons between the atoms, as in an electride, count as an atom's unless the density has a maximum there.", "The values leave out spin–orbit coupling.", "The remaining notes are on the crystal's structure and ground state.", "A partly filled 5f shell has several states in r²SCAN, and a calculation can end in one that is up to 0.1 eV per atom above the lowest, with another gap and another ranking of the magnetic orders. In our tests, r²SCAN's volumes for metals with moments on uranium ran from 4% too small to 7% too large.", "DFT can miss strong correlation in the 5f bands of uranium, so the real states at the Fermi level may be quite different.", "r²SCAN can give a metal moments that are too large, or that the real one lacks, and can choose the wrong order."], "caution": "The crystal's structure or ground state is in some doubt; see the notes after the results.", "values": {"mean_charges_e": {"U": 1.95, "Te": -0.84, "S": -1.11}, "mean_basin_volumes_Å3": {"U": 20.2, "Te": 32.3, "S": 22.5}}, "structure": {"cell": {"a": 7.762, "b": 4.313, "c": 8.959}, "sites": [["U", "4c", 0.209, 0.25, 0.1217], ["Te", "4c", 0.4727, 0.25, 0.8377], ["S", "4c", 0.3533, 0.25, 0.4323]], "relaxed_in": "r²SCAN", "starting_structure": "a calculated one from the Materials Project"}, "ground_state": {"method": "r²SCAN", "program": "our DFT code", "energy_above_hull_meV_per_atom": 0, "magnetic_order": "antiferromagnetic"}, "notes_on_the_results": {"notes": ["The remaining notes are on the crystal's structure and ground state.", "The ground state's moments on uranium are the spins alone, without the orbital moments that spin–orbit coupling brings. The real moments on uranium, and their order, may be quite different, and in many such metals they vanish.", "The ground state's bands, in r²SCAN, touch or overlap only slightly, and that functional can close a real gap.", "Spin–orbit coupling takes the ground state's density of states at the Fermi level from 0.14 to 0.29 per eV per atom."]}, "run_times": {"this_property": ["Our DFT code, r²SCAN single point with Bader charges (12 atoms, 320 k-points, spin-polarised): 2.2 min on 16 vCPUs (AMD EPYC)."]}}